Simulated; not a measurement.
{"material": "amorphous Ta₅₈Bi₃₄Ti₈ oxide", "nominal_atomic_percent": {"Bi": 10.9, "O": 67.95, "Ta": 18.59, "Ti": 2.56}, "how_its_cells_were_made": "The learned potential PET-MAD-S 1.6 cooled 6 melts of about 102 atoms (starting temperature 4300 to 4500 K) at 95 to 99 K/ps, with its pressure corrected to DFT's, to 45% of their starting temperature, and then to 300 K in a few ps. VASP, in r²SCAN+rVV10 without spin, then relaxed each glass's atoms and volume at 0 K. Springs kept the hot anions from pairing. So fast a quench leaves more disorder than a real glass has, and the composition may really crystallise or unmix.", "cell": "Number 6 of 6. One cell's values scatter about the glass's.", "atoms_in_the_cell": {"Bi": 11, "O": 70, "Ta": 19, "Ti": 3}, "structure": {"method": "A learned potential's quench, last relaxed in r²SCAN+rVV10 by our DFT code.", "cubic_cell_side_angstrom": 11.422, "positions_angstrom": {"Bi": [[6.16, 1.89, 0.93], [0.66, 6.91, 9.37], [6.68, 5.12, 1.98], [6.86, 6.54, 5.39], [2.13, 3.93, 8.04], [3.32, 9.47, 6.38], [2.93, 5.45, 0.63], [10.0, 3.58, 7.88], [4.37, 6.69, 8.14], [7.7, 2.65, 4.66], [6.37, 10.09, 4.07]], "O": [[0.43, 2.49, 7.4], [9.17, 9.96, 2.19], [10.32, 3.02, 0.08], [1.9, 7.29, 11.36], [7.47, 3.2, 7.97], [2.81, 1.55, 6.6], [10.92, 7.05, 4.33], [7.1, 3.04, 2.48], [7.94, 5.2, 4.02], [9.5, 10.7, 10.58], [9.01, 1.56, 9.17], [8.13, 10.64, 8.23], [7.67, 8.11, 4.29], [8.02, 5.23, 9.62], [5.16, 4.84, 8.77], [1.92, 11.06, 0.22], [10.9, 9.57, 4.35], [3.83, 9.36, 11.23], [6.96, 0.05, 2.31], [6.45, 1.98, 9.87], [0.3, 4.92, 8.53], [2.97, 5.75, 5.49], [5.53, 8.9, 2.23], [4.56, 10.98, 5.75], [8.23, 1.11, 6.59], [5.59, 1.72, 7.2], [5.33, 7.91, 9.54], [9.45, 8.1, 0.4], [5.16, 6.17, 3.79], [1.22, 7.37, 7.01], [8.55, 10.33, 4.98], [6.37, 8.51, 7.19], [9.17, 1.42, 3.73], [2.08, 8.21, 4.43], [9.06, 6.6, 5.81], [8.66, 5.41, 0.94], [3.56, 1.33, 3.77], [10.52, 0.37, 1.14], [2.76, 6.2, 2.83], [6.88, 7.16, 0.22], [6.25, 9.81, 10.73], [2.79, 9.16, 2.3], [1.29, 0.07, 2.91], [10.97, 0.04, 6.88], [4.48, 4.08, 2.25], [5.82, 10.98, 8.62], [2.13, 3.7, 3.65], [9.53, 3.8, 5.79], [2.12, 2.2, 1.21], [2.67, 5.97, 9.18], [6.3, 3.94, 0.01], [0.32, 1.14, 10.13], [0.63, 1.81, 4.6], [4.66, 8.54, 4.65], [6.16, 1.11, 4.59], [0.9, 4.91, 1.04], [10.31, 4.59, 2.86], [2.27, 3.04, 9.91], [4.65, 3.46, 5.13], [8.27, 1.38, 0.57], [3.21, 10.08, 8.58], [0.41, 9.2, 1.84], [8.27, 7.97, 9.36], [9.7, 8.93, 6.73], [1.75, 10.71, 5.43], [4.4, 7.07, 1.15], [10.45, 5.94, 10.77], [0.29, 5.0, 5.51], [3.81, 0.83, 10.35], [0.37, 9.24, 10.77]], "Ta": [[10.52, 4.66, 0.9], [1.98, 1.86, 3.1], [8.55, 6.72, 10.84], [8.81, 0.39, 2.23], [1.3, 6.61, 5.38], [2.06, 1.42, 10.92], [3.78, 4.64, 3.9], [9.23, 10.82, 6.65], [6.85, 9.12, 8.84], [1.97, 9.17, 0.47], [7.1, 1.12, 8.25], [4.0, 7.75, 3.04], [1.13, 9.76, 3.62], [4.62, 1.49, 5.61], [10.32, 9.71, 0.56], [6.63, 3.97, 9.51], [9.94, 1.17, 10.76], [1.04, 1.06, 6.2], [9.97, 5.28, 4.61]], "Ti": [[9.49, 8.39, 5.03], [4.35, 10.59, 9.81], [5.54, 8.46, 0.4]]}}, "density": {"method": "The volume that VASP's r²SCAN+rVV10 gave after the learned potential's quench.", "known_error": "It was 4% from the measured density (root mean square) in 45 oxide glasses and dense films.", "g_per_cm3": 7.8}, "thermal_conductivity": {"method": "Calculated by the harmonic theory of Allen and Feldman, in r²SCAN+rVV10 without spin, by our plane-wave PAW DFT code. That relaxed the cell's atoms again at its volume, to 0.003 eV/Å, and found its force constants by perturbation theory, at 500 eV and Γ. They were interpolated to 4×4×4 wavevectors, with the long-ranged forces of the Born charges. A mode's diffusivity sums its couplings to the others by the heat flux, and we gave that sum's delta function a Gaussian's standard deviation of 1 meV, which is four spacings of the lower half of the modes. The modes have Bose–Einstein statistics, and the structure is frozen at every temperature. Anharmonicity, the long free paths of sound waves, any electrons' heat and a film's interfaces are left out.", "known_error": "It usually reads low, and it failed its check on films. For about 55 bulk oxide glasses at room temperature, it gave a median 0.8 of the measured value, and 0.65 to 1.1 for eight in ten. About a quarter of those were measured as diffusivities, which we multiplied by our own heat capacities. For 19 oxide and nitride films the median was 0.8 too, but that range was 0.5 to 1.6, and it predicted the changes between one laboratory's films no better than assuming none. In–Zn and In–Ga–Zn oxides read 0.45 to 0.75, and no oxide of Hf or Zr could be checked. Other temperatures are nearly unchecked, and the cold values can be much lower still, as Si₃N₄'s was at 100 K.", "at_300_k_w_per_m_k": 0.625, "along_x_y_and_z_at_300_k_w_per_m_k": [0.631, 0.7, 0.546], "by_temperature_w_per_m_k": {"100 K": 0.323, "150 K": 0.434, "200 K": 0.518, "250 K": 0.58, "300 K": 0.625, "400 K": 0.683, "500 K": 0.716, "600 K": 0.736}}, "dielectric_response": {"method": "Perturbation theory in r²SCAN+rVV10 by our DFT code, on a shifted 2×2×2 mesh, with the ions' part from the harmonic modes at Γ. One soft mode can dominate that part in a cell.", "known_error": "These weren't themselves checked against measurements. In 356 oxide cells both constants were a median 2% above those of a method in VASP, whose static constant erred by about 25% against measured oxides. That one was 1.6 to 1.8 times too high for five of nine films with much La or Zr, and only 0.4 to 0.6 of the four highest measured constants, those of Nb₂O₅, SrTa₂O₆, LaLuO₃ and a bismuth borate.", "electronic_dielectric_constant": 4.73, "static_dielectric_constant": 24.9, "mean_born_charges_e": {"Bi": 4.39, "O": -2.57, "Ta": 6.18, "Ti": 4.76}}, "run_times": ["r²SCAN+rVV10 relaxation, perturbation theory with a field and Allen–Feldman sums in our DFT code (103 atoms): 863 s on 16 vCPUs (AMD EPYC)."]}